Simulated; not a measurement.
{"formula": "Hg4Se3S", "space_group": "Pmn2_1", "property": "a calculation that gave no result", "of": {"calculation": "the study of a defect", "settings": {"put": "vacancy", "on": "Se", "light": true}}, "method": {"name": "the study of a defect, for the crystal as relaxed in r²SCAN+rVV10", "program": "dft"}, "caution": "The crystal's structure or ground state is in some doubt; see the notes after the results.", "structure": {"cell": {"a": 8.591, "b": 7.447, "c": 7.035}, "sites": [["Hg", "2a", 0, 0.1547, 0], ["Hg", "2a", 0, 0.8276, 0.4856], ["Hg", "4b", 0.244, 0.671, 0.0025], ["Se", "2a", 0, 0.1619, 0.6215], ["Se", "4b", 0.2486, 0.333, 0.1232], ["S", "2a", 0, 0.8319, 0.1219]], "relaxed_in": "r²SCAN+rVV10", "starting_structure": "a calculated one from the Alexandria database"}, "ground_state": {"method": "r²SCAN+rVV10", "program": "dft", "energy_above_hull_meV_per_atom": 34, "magnetic_order": "none"}, "notes_on_the_results": {"notes": ["The crystal has no gap in HSE06, so its defects have no levels.", "The remaining notes are on the crystal's structure and ground state.", "The ground state's bands, in r²SCAN+rVV10, touch or overlap only slightly, and that functional can close a real gap."]}, "run_times": {"this_calculation": ["r²SCAN single point (16 atoms, 24 k-points): 18 s on 4 vCPUs (AMD EPYC).", "r²SCAN single point (16 atoms, 200 k-points): 22 s on 16 vCPUs (AMD EPYC).", "r²SCAN single point with band energies (16 atoms, 96 k-points, bands at 126 k-points): 43 s on 16 vCPUs (AMD EPYC).", "r²SCAN single point with band energies, 2 runs (16 atoms, 96 k-points): 48 s (bands at 4 k-points) and 49 s (bands at 7 k-points) on 4 vCPUs (AMD EPYC).", "HSE06 single point (16 atoms, 36 k-points): 2.2 min on 16 vCPUs (AMD EPYC).", "Together these used 61 vCPU-minutes."]}}